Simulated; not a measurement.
{"formula": "Ca7LaN3", "space_group": "P3m1", "property": "one free layer's structure and bands, and the energy to peel it off the crystal", "method": {"name": "r²SCAN+rVV10", "program": "dft", "known_error": "Layers with moments or a Hubbard U are all but untested against measurement, and in our tests of r²SCAN+rVV10 on others its exfoliation energies lay within the wide scatter of measurements for three crystals and 35% under the one measurement for a fourth, and of gapless layers only graphene has been compared, whose work function it put 0.3 eV too low."}, "notes": ["The layer is polar, so its work functions are for its lower face and then its upper one, by the heights in its structure.", "The layer's values leave out spin–orbit coupling.", "r²SCAN can give a metal moments that the real one lacks, so the layer's may be false, and so may the bands that it has with them.", "The layer was relaxed with about 14 Å of vacuum between its images, keeping its symmetry, and wasn't tested for distortions or unstable vibrations. Its cell is converged to about 0.3% by its stress, with any steps made between relaxations in fixed cells.", "The space group and the ground state are the bulk crystal's, as are the sizes of the errors in the later notes, though their warnings about the method hold for the layer too."], "caution": "Some of these results are doubtful; see the notes after them.", "structure": {"free_layer": {"layer_group_in_its_standard_setting": "p3m1", "cell": {"a": 7.323, "b": 7.323, "gamma": 120.0}, "columns": ["element", "x", "y", "height_Å"], "atoms": [["Ca", 0.0168, 0.5084, -1.324], ["Ca", 0.4916, 0.5084, -1.324], ["Ca", 0.4916, 0.9832, -1.324], ["Ca", 0.3333, 0.6667, 1.288], ["Ca", 0.3161, 0.1581, 1.392], ["Ca", 0.8419, 0.1581, 1.392], ["Ca", 0.8419, 0.6839, 1.392], ["La", 0.0, 0.0, -1.392], ["N", 0.1593, 0.3186, -0.105], ["N", 0.1593, 0.8407, -0.105], ["N", 0.6814, 0.8407, -0.105]], "relaxed_in": "r²SCAN+rVV10"}, "bulk_crystal": {"cell": {"a": 7.294, "c": 6.352}, "sites": [["Ca", "1a", 0, 0, 0], ["Ca", "3d", 0.4921, 0.5079, 0.0149], ["Ca", "3d", 0.8426, 0.1574, 0.5779], ["La", "1b", "1/3", "2/3", 0.5851], ["N", "3d", 0.1699, 0.8301, 0.7849]], "relaxed_in": "r²SCAN+rVV10", "starting_structure": "a calculated one from the Alexandria database"}}, "values": {"exfoliation_energy_meV_per_Å2": 80.1, "exfoliation_energy_meV_per_atom": 336, "exfoliation_energy_from_a_better_stacking_meV_per_Å2": 82.7, "layer_band_gap_eV": 0.0, "layer_states_at_fermi_level_per_eV_per_atom": 0.5, "layer_work_function_eV": [3.34, 3.32], "layer_step_in_vacuum_level_eV": 0.02, "layer_magnetic_order": "ferromagnetic", "layer_net_moment_μB_per_formula_unit": 2.44, "layer_thickness_between_outermost_nuclei_Å": 2.78, "layer_strain_when_freed_percent": 0.4, "layer_spacing_in_the_crystal_Å": 6.35, "shortest_contact_between_layers_Å": 4.14}, "ground_state": {"method": "r²SCAN+rVV10", "program": "dft", "energy_above_hull_meV_per_atom": 41, "magnetic_order": "none"}, "notes_on_the_results": {"notes": ["Those differ slightly, which adds to the error of any difference between the runs, and can by itself fail a check.", "By an estimate from runs of rigid layers, the crystal would gain 2.5 meV/Å² by sliding its layers to another stacking.", "Unlike the crystal, the free layer has moments, from a start with parallel spins, which alone was tried.", "The shortest contact between the crystal's layers is Ca–La, which may be partly a chemical bond, unlike those in the van der Waals crystals of our tests.", "The remaining notes are on the crystal's structure and ground state.", "No moments are counted, by the atomic spheres and the net moment, but the run that gives the ground state's energy is spin-polarised, which the real crystal may not be. Its spin density's absolute value adds up to 0.19 μB per atom. Other results here may be for a state without spin."]}, "run_times": {"this_property": ["r²SCAN+rVV10 single point, 10 runs (11 atoms): from 17 s to 55 s (both of those: 704 k-points) on 16 vCPUs (AMD EPYC), summing to 5.2 min.", "r²SCAN+rVV10 single point (11 atoms, 64 k-points, cell with vacuum): 50 s on 4 vCPUs (AMD EPYC).", "r²SCAN+rVV10 relaxation in a fixed cell, 3 runs (11 atoms, 64 k-points, spin-polarised, cell with vacuum): from 32 s (4 steps) to 48 s (7 steps) on 16 vCPUs (AMD EPYC), summing to 1.9 min.", "r²SCAN+rVV10 single point with band energies, 3 runs (11 atoms, 64 k-points, spin-polarised, cell with vacuum): from 37 s (bands at 21 k-points) to 59 s (bands at 47 k-points) on 16 vCPUs (AMD EPYC), summing to 2.6 min.", "Together these used 2.6 vCPU-hours."]}}